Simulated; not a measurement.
{"material": "amorphous SiO₂/largely crystalline HfO₂ with an oxide layer of 75% Ca and 25% Sr", "family": "dipole layers between amorphous silica and largely crystalline hafnia", "design": {"dopant": "Sr", "codopant": "Ca", "share": 75}, "added_cations_1e14_per_cm2": {"Ca": 5.44, "Sr": 1.81}, "method": "Learned potentials made this structure. NEP89 quenched the two films, and PET-MAD relaxed them, and then, with every mass set to 25 u, melted the middle of the stack at 5000 K, held it at 3200 K for 4.5 ps, cooled it to 1400 K in 9 ps and then to 100 K, and relaxed it. r²SCAN at 500 eV (PAW, Γ point, dipole correction) then relaxed it for up to 12 steps, towards 0.12 eV/Å. Atoms tagged 0 stayed where the potentials put them, and those tagged 2 moved as one body. The undoped stacks' and crystalline oxides' values were calculated beforehand in the DFT code, with the same PAW files. A threshold shift is the vacuum step of a blank, which is the same stack with a layer of HfO₂, less this stack's.", "check_against_measurements": "This method missed its check: for six elements, differences between mean shifts were 0.32 V off, where 0.25 was allowed and predicting no change gives 0.44. That supports a large change's direction, and not its size. The other quantities are unchecked. No measured shift was compared for Ca. Measured with Sr alone, in other stacks: the most negative of five caps of unknown dose (Kirsch et al., Applied Physics Letters, 2008), whose shifts were 0.25 to 0.6 V in size (Sivasubramani et al., VLSI Symposium 2007).", "limits": "There is no silicon channel, gate metal or fixed charge, and the layer was put at the interface by hand. The potentials have no explicit long-range electrostatics. PET-MAD's energies favour large dipoles more than r²SCAN's do, so it probably exaggerates differences between layers. The slab's free faces can set its gap. The melt's height is fixed by an assumed volume for each oxide, which the added thickness mostly repeats.", "note": "This is one small glass. Its step scatters from glass to glass by 0.6 to 1.2 V, depending on the layer, so only the mean of many is a prediction. A state's shares are as the DFT code divides it among the atoms, and another division would give other shares.", "zero_of_the_shifts": "The blank only adds HfO₂ to HfO₂, which should shift nothing, yet its vacuum step lies 0.26 ± 0.05 V from that of the stack with no layer, for an unknown cause. So the zero of these shifts is unsure by about that much, and those from the blank were mostly more negative than the measured ones.", "threshold_shift_of_all_cells_V": {"mean": -0.994, "standard_error": 0.088, "cells": 128, "mean_from_the_stack_with_no_layer": -0.729}, "r2SCAN": {"vacuum_step_hafnia_less_silica_eV": 0.31, "slab_gap_eV": 3.614, "highest_filled_state_shares": {"Si": 0.0, "O": 0.94, "Hf": 0.06, "Sr": 0.0, "Ca": 0.0}, "lowest_empty_state_shares": {"Si": 0.26, "O": 0.69, "Hf": 0.0, "Sr": 0.01, "Ca": 0.04}, "threshold_shift_V": -1.715, "largest_force_left_eV_per_angstrom": 0.731, "dopants": {"Ca": {"effective_coordination_number": 4.85, "oxygen_bond_angstrom": 2.311, "share_of_its_oxygens_on_Si": 0.48, "share_of_its_oxygens_on_Hf": 0.52}, "Sr": {"effective_coordination_number": 4.4, "oxygen_bond_angstrom": 2.502, "share_of_its_oxygens_on_Si": 0.2, "share_of_its_oxygens_on_Hf": 0.8}}, "Si_O_Si_bridges": 44, "oxygens_on_one_Si": 8, "O_O_bonds": 0}, "structure_from_the_learned_potentials": {"cell_angstrom": [10.5, 10.5, 29.0], "elements": "Si O Si O O Si Si O Si O O O O Si O Si O O O O Si O Si O O Si Si Si O O O O Si O O Si O O O Si O O O Si O Si O O O O O O O Si Si O O O O O O O Si Si Si O Si O O Si O O O Hf O O O Hf Hf O Hf O O O O O O O O O O Hf O O O Hf O O O Hf O O O O O Hf O O O Hf O Hf O Hf Hf O Hf O O O O O Hf Hf O Hf Hf O O O Hf O Hf Hf O O Hf O O O Hf O Hf Hf O O Sr Ca Ca O O O Ca Ca Ca O O O Ca Sr", "tags": "0000110001101111111110100001111010101101010011010100110011100000000011001221112122121221222111111121221122212212212212111222111122122112212221111111111111111111", "positions_angstrom": [[4.75, 7.036, 8.772], [2.42, 5.132, 6.026], [0.911, 1.338, 6.291], [9.968, 1.146, 5.522], [9.044, 3.38, 10.845], [7.17, 5.55, 9.455], [4.015, 5.354, 6.404], [6.361, 6.863, 8.982], [9.177, 10.267, 5.955], [10.025, 8.048, 9.793], [5.82, 10.195, 12.054], [8.077, 5.046, 8.125], [4.486, 0.719, 9.404], [4.308, 9.938, 12.628], [6.238, 4.454, 10.128], [9.332, 8.58, 11.206], [3.737, 4.442, 10.097], [8.767, 7.567, 12.366], [4.917, 2.566, 11.334], [2.023, 8.602, 10.047], [2.382, 3.761, 9.671], [4.184, 5.686, 8.013], [2.896, 7.631, 11.094], [8.884, 2.545, 8.237], [4.571, 6.675, 5.616], [6.017, 2.934, 6.379], [1.333, 4.062, 6.62], [7.178, 0.146, 11.258], [2.205, 6.438, 11.987], [7.957, 9.342, 10.749], [3.577, 8.525, 12.262], [9.097, 10.41, 7.595], [1.273, 5.068, 12.229], [2.568, 8.235, 5.635], [3.369, 0.5, 11.76], [8.727, 3.839, 7.264], [10.398, 9.447, 11.995], [6.937, 1.083, 9.943], [7.56, 3.459, 6.174], [8.669, 5.958, 12.204], [10.188, 4.301, 6.626], [8.161, 1.075, 12.179], [1.618, 2.688, 5.785], [0.97, 7.788, 8.988], [1.358, 6.273, 9.145], [9.39, 1.985, 11.428], [4.386, 8.223, 7.712], [0.162, 1.736, 12.364], [6.209, 0.022, 7.631], [9.788, 0.943, 10.056], [0.701, 8.116, 7.453], [10.209, 9.089, 5.435], [2.535, 2.155, 10.007], [3.902, 1.548, 10.651], [6.171, 10.5, 6.001], [0.667, 1.459, 7.891], [8.257, 5.963, 10.567], [4.856, 4.974, 12.5], [4.151, 7.149, 10.23], [5.818, 1.536, 5.54], [7.659, 10.104, 5.425], [1.819, 3.884, 8.141], [4.148, 8.184, 6.089], [5.887, 1.155, 8.74], [1.2, 8.951, 6.149], [4.926, 4.071, 5.986], [9.696, 1.158, 8.481], [5.078, 9.391, 5.5], [1.348, 4.156, 10.863], [4.985, 4.21, 11.143], [1.77, 10.483, 6.161], [5.759, 2.565, 7.95], [1.658, 3.227, 17.573], [4.315, 2.61, 23.151], [0.315, 9.614, 21.562], [6.795, 4.225, 19.893], [4.066, 9.81, 16.657], [2.528, 9.603, 19.185], [6.981, 7.86, 22.048], [6.591, 2.52, 17.662], [4.318, 6.109, 23.15], [3.172, 0.861, 23.573], [9.598, 1.61, 18.366], [5.614, 7.859, 23.52], [5.071, 7.188, 15.114], [0.317, 6.112, 21.562], [5.566, 9.613, 21.564], [4.25, 5.014, 18.946], [0.362, 4.36, 23.517], [8.091, 2.61, 21.759], [8.094, 6.111, 21.757], [1.942, 3.156, 15.456], [1.629, 7.997, 19.933], [8.475, 6.391, 18.985], [0.593, 5.903, 17.841], [5.954, 6.001, 19.427], [2.8, 7.128, 17.048], [9.654, 9.019, 17.774], [8.422, 4.361, 23.57], [10.212, 5.742, 19.564], [5.563, 2.612, 21.564], [3.173, 7.861, 23.572], [0.76, 1.466, 15.574], [6.717, 7.905, 19.951], [0.312, 2.609, 21.56], [9.567, 2.609, 23.147], [3.171, 4.361, 23.575], [4.253, 8.356, 19.017], [5.613, 4.36, 23.52], [9.57, 9.61, 23.151], [6.964, 0.926, 19.91], [9.566, 6.109, 23.147], [0.365, 0.862, 23.519], [8.02, 7.878, 17.712], [1.73, 4.361, 22.046], [2.843, 9.612, 21.76], [2.546, 0.026, 15.599], [5.566, 6.11, 21.563], [1.611, 10.187, 17.49], [1.016, 9.384, 15.012], [9.51, 3.873, 19.449], [8.424, 0.862, 23.575], [4.317, 9.611, 23.149], [6.98, 0.861, 22.049], [4.179, 0.456, 19.355], [10.078, 0.285, 16.929], [5.725, 9.703, 19.433], [6.163, 6.62, 17.548], [2.84, 2.612, 21.762], [2.844, 6.11, 21.76], [4.62, 7.922, 16.866], [5.613, 0.862, 23.522], [1.73, 0.86, 22.045], [2.536, 5.274, 17.874], [7.846, 5.161, 13.235], [8.092, 9.611, 21.766], [1.732, 7.861, 22.046], [1.618, 0.942, 19.917], [8.423, 7.858, 23.574], [0.364, 7.862, 23.518], [6.979, 4.361, 22.046], [1.566, 4.423, 19.888], [7.85, 2.552, 19.09], [0.707, 2.627, 19.297], [10.262, 5.558, 12.115], [3.374, 1.926, 15.394], [6.114, 0.704, 15.963], [10.091, 4.993, 9.707], [3.631, 5.979, 14.007], [1.727, 4.392, 13.612], [4.132, 10.214, 14.158], [6.512, 9.318, 17.571], [4.7, 2.663, 19.433], [1.245, 0.26, 10.984], [0.458, 7.648, 16.378], [8.66, 7.095, 16.09], [8.592, 0.313, 15.691], [3.042, 4.743, 16.007], [9.922, 0.149, 13.829], [6.94, 5.67, 15.271]]}, "structure_after_r2SCAN": {"cell_angstrom": [10.5, 10.5, 29.0], "elements": "Si O Si O O Si Si O Si O O O O Si O Si O O O O Si O Si O O Si Si Si O O O O Si O O Si O O O Si O O O Si O Si O O O O O O O Si Si O O O O O O O Si Si Si O Si O O Si O O O Hf O O O Hf Hf O Hf O O O O O O O O O O Hf O O O Hf O O O Hf O O O O O Hf O O O Hf O Hf O Hf Hf O Hf O O O O O Hf Hf O Hf Hf O O O Hf O Hf Hf O O Hf O O O Hf O Hf Hf O O Sr Ca Ca O O O Ca Ca Ca O O O Ca Sr", "tags": "0000110001101111111110100001111010101101010011010100110011100000000011001221112122121221222111111121221122212212212212111222111122122112212221111111111111111111", "positions_angstrom": [[4.75, 7.036, 8.772], [2.42, 5.132, 6.026], [0.911, 1.338, 6.291], [9.968, 1.146, 5.522], [9.092, 3.395, 10.914], [7.164, 5.539, 9.442], [4.015, 5.354, 6.404], [6.361, 6.863, 8.982], [9.177, 10.267, 5.955], [10.024, 7.95, 9.817], [5.832, 10.17, 11.858], [8.077, 5.046, 8.125], [4.482, 0.797, 9.415], [4.377, 10.068, 12.554], [6.239, 4.403, 10.039], [9.343, 8.546, 11.214], [3.747, 4.507, 10.074], [8.684, 7.558, 12.358], [4.888, 2.662, 11.371], [2.009, 8.7, 9.977], [2.377, 3.843, 9.682], [4.184, 5.686, 8.013], [2.904, 7.79, 11.041], [8.884, 2.545, 8.237], [4.571, 6.675, 5.616], [6.017, 2.934, 6.379], [1.333, 4.062, 6.62], [7.223, 0.15, 11.186], [2.164, 6.66, 11.899], [8.027, 9.357, 10.699], [3.627, 8.64, 12.245], [9.097, 10.41, 7.595], [1.336, 5.279, 12.21], [2.568, 8.235, 5.635], [3.379, 0.58, 11.724], [8.727, 3.839, 7.264], [10.438, 9.346, 12.028], [6.991, 1.099, 9.884], [7.56, 3.459, 6.174], [8.656, 5.925, 12.221], [10.188, 4.301, 6.626], [8.121, 1.083, 12.164], [1.618, 2.688, 5.785], [0.97, 7.788, 8.988], [1.399, 6.283, 9.111], [9.394, 1.979, 11.491], [4.386, 8.223, 7.712], [0.114, 1.659, 12.457], [6.209, 0.022, 7.631], [9.811, 0.969, 10.067], [0.701, 8.116, 7.453], [10.209, 9.089, 5.435], [2.508, 2.238, 10.025], [3.887, 1.653, 10.64], [6.171, 10.5, 6.001], [0.667, 1.459, 7.891], [8.218, 5.91, 10.6], [4.968, 5.24, 12.344], [4.161, 7.265, 10.214], [5.818, 1.536, 5.54], [7.659, 10.104, 5.425], [1.819, 3.884, 8.141], [4.148, 8.184, 6.089], [5.887, 1.155, 8.74], [1.2, 8.951, 6.149], [4.926, 4.071, 5.986], [9.696, 1.158, 8.481], [5.078, 9.391, 5.5], [1.386, 4.276, 10.895], [5.003, 4.294, 11.106], [1.77, 10.483, 6.161], [5.759, 2.565, 7.95], [2.614, 4.318, 17.444], [5.094, 3.868, 22.884], [1.094, 10.872, 21.296], [7.569, 5.562, 19.633], [4.799, 11.012, 16.432], [3.309, 10.79, 18.975], [7.76, 9.118, 21.781], [7.36, 3.83, 17.45], [5.097, 7.367, 22.883], [3.951, 2.119, 23.306], [10.336, 2.929, 18.127], [6.393, 9.116, 23.253], [5.856, 8.209, 14.806], [1.096, 7.37, 21.295], [6.344, 10.871, 21.297], [5.006, 6.218, 18.674], [1.141, 5.618, 23.25], [8.87, 3.868, 21.492], [8.872, 7.368, 21.49], [2.751, 4.067, 15.315], [2.381, 9.166, 19.646], [9.382, 7.686, 18.557], [1.41, 6.986, 17.555], [6.634, 7.289, 19.161], [3.65, 8.233, 16.738], [10.382, 10.311, 17.872], [9.2, 5.618, 23.303], [11.02, 6.994, 19.305], [6.342, 3.869, 21.297], [3.952, 9.119, 23.305], [1.576, 2.51, 15.66], [7.539, 9.158, 19.656], [1.091, 3.867, 21.293], [10.346, 3.867, 22.88], [3.95, 5.619, 23.308], [5.048, 9.527, 18.753], [6.392, 5.617, 23.253], [10.349, 10.867, 22.884], [7.733, 2.167, 19.646], [10.345, 7.367, 22.88], [1.144, 2.119, 23.252], [8.768, 9.254, 17.477], [2.509, 5.618, 21.78], [3.622, 10.869, 21.493], [3.137, 0.994, 15.399], [6.345, 7.368, 21.296], [2.317, 11.081, 17.292], [1.469, 10.424, 14.913], [10.278, 5.155, 19.254], [9.203, 2.12, 23.308], [5.096, 10.868, 22.882], [7.759, 2.118, 21.782], [4.942, 1.672, 19.093], [10.732, 1.464, 16.778], [6.492, 10.945, 19.173], [6.969, 7.882, 17.274], [3.62, 3.869, 21.495], [3.623, 7.367, 21.493], [5.408, 9.123, 16.526], [6.392, 2.12, 23.255], [2.509, 2.118, 21.778], [3.328, 6.378, 17.565], [7.895, 5.27, 13.403], [8.871, 10.869, 21.499], [2.511, 9.118, 21.779], [2.384, 2.164, 19.64], [9.202, 9.116, 23.307], [1.143, 9.12, 23.251], [7.758, 5.618, 21.779], [2.356, 5.655, 19.638], [8.595, 3.85, 18.894], [1.456, 3.86, 19.089], [10.27, 5.638, 12.108], [4.13, 2.787, 14.955], [6.795, 2.098, 15.822], [10.098, 5.018, 9.738], [4.44, 6.804, 13.817], [1.878, 4.72, 13.583], [4.324, 10.47, 14.048], [7.206, 10.592, 17.298], [5.329, 3.885, 19.251], [1.233, 0.315, 11.136], [1.38, 8.966, 16.57], [9.393, 8.828, 15.654], [9.218, 1.355, 15.618], [3.781, 5.774, 15.679], [9.916, -0.09, 14.006], [7.887, 6.991, 15.112]]}, "run_times": ["melt and quench of 2 cells with the learned potential PET-MAD, 64 runs (160 atoms): 1,913 to 5,039 s each on 4 vCPUs (AMD EPYC, Intel Xeon).", "r²SCAN relaxation, 128 runs (160 atoms): 140 to 830 s each on 16 vCPUs (AMD EPYC, Intel Xeon).", "HSE06 single point, 4 runs (160 atoms): 437 to 638 s each on 16 vCPUs (AMD EPYC)."]}